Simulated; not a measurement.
{"material": "amorphous SiO₂/largely crystalline HfO₂ with an oxide layer of 75% Dy and 25% Ba", "family": "dipole layers between amorphous silica and largely crystalline hafnia", "design": {"dopant": "Dy", "codopant": "Ba", "share": 25}, "added_cations_1e14_per_cm2": {"Ba": 1.81, "Dy": 5.44}, "method": "Learned potentials made this structure. NEP89 quenched the two films, and PET-MAD relaxed them, and then, with every mass set to 25 u, melted the middle of the stack at 5000 K, held it at 3200 K for 4.5 ps, cooled it to 1400 K in 9 ps and then to 100 K, and relaxed it. r²SCAN in our DFT code at 500 eV (PAW, Γ point, dipole correction) then relaxed it for up to 12 steps, towards 0.12 eV/Å. Atoms tagged 0 stayed where the potentials put them, and those tagged 2 moved as one body. The undoped stacks' and crystalline oxides' values were calculated beforehand in our DFT code, with the same PAW files. A threshold shift is the vacuum step of a blank, which is the same stack with a layer of HfO₂, less this stack's. The learned potential is poor for open 4f shells, so it melted Y in place of Dy, and only the DFT relaxation tells the two apart. There Dy is trivalent, with its 4f electrons held in the core, so their levels are left out of the gap.", "check_against_measurements": "This method missed its check: for six elements, differences between mean shifts were 0.32 V off, where 0.25 was allowed and predicting no change gives 0.44. That supports a large change's direction, and not its size. The other quantities are unchecked. No measured shift was compared for Ba. Measured with Dy alone, in other stacks: about −0.25 V from a 1 nm cap, of which an unknown share reached the interface (Van Elshocht et al., Journal of Vacuum Science and Technology B 27, 209, 2009).", "limits": "There is no silicon channel, gate metal or fixed charge, and the layer was put at the interface by hand. The potentials have no explicit long-range electrostatics. PET-MAD's energies favour large dipoles more than r²SCAN's do, so it probably exaggerates differences between layers. The slab's free faces can set its gap. The melt's height is fixed by an assumed volume for each oxide, which the added thickness mostly repeats.", "note": "This is one small glass. Its step scatters from glass to glass by 0.6 to 1.2 V, depending on the layer, so only the mean of many is a prediction. A state's shares are as our DFT code divides it among the atoms, and another division would give other shares.", "caution": "Some of these results are doubtful; see the notes after them.", "zero_of_the_shifts": "The blank only adds HfO₂ to HfO₂, which should shift nothing, yet its vacuum step lies 0.26 ± 0.05 V from that of the stack with no layer, for an unknown cause. So the zero of these shifts is unsure by about that much, and those from the blank were mostly more negative than the measured ones.", "threshold_shift_of_all_cells_V": {"mean": -0.667, "standard_error": 0.075, "cells": 128, "mean_from_the_stack_with_no_layer": -0.402}, "r2SCAN": {"vacuum_step_hafnia_less_silica_eV": -0.413, "slab_gap_eV": 4.182, "highest_filled_state_shares": {"O": 0.95, "Si": 0.0, "Hf": 0.04, "Dy": 0.0, "Ba": 0.0}, "lowest_empty_state_shares": {"O": 0.66, "Si": 0.26, "Hf": 0.01, "Dy": 0.02, "Ba": 0.05}, "threshold_shift_V": -0.975, "largest_force_left_eV_per_angstrom": 0.108, "dopants": {"Ba": {"effective_coordination_number": 4.47, "oxygen_bond_angstrom": 2.694, "share_of_its_oxygens_on_Si": 1.0, "share_of_its_oxygens_on_Hf": 0.0}, "Dy": {"effective_coordination_number": 5.3, "oxygen_bond_angstrom": 2.276, "share_of_its_oxygens_on_Si": 0.41, "share_of_its_oxygens_on_Hf": 0.7}}, "Si_O_Si_bridges": 41, "oxygens_on_one_Si": 14, "O_O_bonds": 0}, "structure_from_the_learned_potentials": {"cell_angstrom": [10.5, 10.5, 29.0], "elements": "O O O Si O O Si Si O O O O O O Si O O Si Si O O O Si O O Si Si Si Si O O O Si Si O O O O O O O O O Si O Si O O O O O O Si Si Si O Si O Si O Si O O Si O Si Si O O O O O O O Hf O O O Hf O O O Hf O O O O Hf Hf Hf O Hf Hf Hf O Hf Hf O Hf O Hf Hf O O O Hf Hf O O O O O Hf O O O Hf O O O Hf Hf O Hf O Hf Hf O O O O O O O O O Hf O O O O O O O O O O Dy Dy O O Dy O Dy O O Ba O Dy Dy Ba O O", "tags": "0010101110110011100001100000111101010111100011001100110001111111000011002121222112111212221121211121112122122111121222122221211111122211222212121111111111111111111", "positions_angstrom": [[1.993, 1.491, 8.69], [4.124, 2.274, 7.293], [10.176, 8.247, 14.976], [9.264, 4.665, 5.768], [1.998, 9.684, 14.465], [5.684, 2.677, 5.261], [6.212, 9.454, 8.53], [5.787, 6.546, 12.215], [8.35, 1.363, 10.934], [8.797, 4.752, 7.323], [0.358, 1.253, 10.669], [0.955, 5.557, 9.11], [2.145, 7.383, 7.753], [10.11, 0.345, 8.445], [8.563, 5.66, 11.592], [5.382, 7.979, 12.778], [3.121, 3.793, 9.557], [0.971, 0.713, 7.682], [4.201, 2.12, 5.687], [4.209, 0.537, 5.325], [8.827, 8.846, 5.778], [5.008, 5.352, 12.952], [9.55, 1.496, 9.728], [0.707, 1.694, 6.399], [6.186, 9.282, 5.757], [2.077, 8.446, 6.52], [9.853, 7.606, 6.088], [4.667, 9.713, 6.146], [7.635, 2.617, 11.874], [2.106, 7.22, 15.276], [0.037, 2.246, 12.999], [8.44, 4.057, 11.657], [0.854, 7.152, 8.717], [1.068, 2.26, 11.77], [7.365, 2.613, 7.392], [5.65, 6.457, 10.588], [4.688, 10.034, 7.734], [7.684, 2.234, 13.499], [10.049, 6.211, 11.952], [0.785, 7.87, 10.2], [3.242, 5.36, 16.66], [10.065, 7.369, 7.714], [2.804, 2.816, 5.114], [7.881, 3.848, 8.31], [6.066, 9.803, 10.068], [6.786, 1.035, 14.308], [1.689, 9.894, 7.125], [1.978, 3.761, 7.391], [0.931, 3.689, 10.984], [8.232, 6.429, 10.155], [3.549, 8.567, 5.845], [7.71, 10.076, 7.781], [2.037, 6.465, 16.743], [1.858, 4.693, 10.153], [2.926, 2.761, 8.26], [8.186, 3.61, 5.095], [1.425, 3.113, 6.006], [6.739, 4.876, 8.824], [1.199, 8.297, 14.396], [5.321, 1.028, 13.607], [6.75, 6.426, 9.4], [2.627, 1.958, 12.113], [6.11, 2.818, 11.486], [0.963, 6.92, 11.56], [9.304, 6.249, 5.352], [7.235, 2.443, 5.77], [7.643, 9.903, 6.171], [7.726, 0.898, 5.479], [9.041, 2.961, 9.161], [2.199, 5.88, 11.273], [0.268, 4.088, 5.435], [0.856, 7.983, 5.536], [8.316, 4.867, 23.852], [7.109, 8.324, 19.277], [1.771, 3.114, 23.476], [6.839, 3.161, 17.998], [8.313, 1.368, 23.848], [0.3, 10.115, 22.091], [9.686, 8.364, 22.377], [4.285, 4.806, 20.179], [6.781, 1.142, 15.963], [0.298, 3.116, 22.089], [5.927, 8.148, 17.488], [2.304, 7.399, 18.04], [4.945, 6.714, 18.589], [3.023, 10.122, 21.893], [7.03, 4.94, 19.794], [1.772, 10.115, 23.478], [1.772, 6.614, 23.472], [7.023, 6.615, 23.48], [3.91, 8.369, 20.322], [2.895, 3.097, 19.725], [4.438, 8.367, 22.375], [3.262, 6.59, 19.721], [3.066, 8.367, 23.844], [8.306, 10.002, 19.747], [8.241, 6.675, 19.831], [1.604, 3.108, 17.894], [7.019, 3.114, 23.477], [1.343, 7.88, 12.793], [5.664, 4.811, 18.359], [0.148, 4.719, 18.561], [0.623, 1.366, 23.904], [6.366, 5.862, 16.645], [3.066, 4.864, 23.843], [9.686, 1.365, 22.377], [8.05, 2.928, 19.667], [5.875, 8.369, 23.905], [5.548, 3.114, 22.087], [1.611, 1.525, 19.892], [9.081, 6.112, 18.137], [9.184, 4.494, 15.091], [0.321, 1.279, 18.3], [3.025, 6.617, 21.889], [0.61, 5.735, 16.809], [5.551, 6.617, 22.09], [4.433, 1.364, 22.377], [0.625, 4.868, 23.902], [7.656, 8.305, 16.491], [8.274, 10.116, 21.894], [7.021, 10.115, 23.477], [9.684, 4.866, 22.377], [8.316, 8.365, 23.85], [3.071, 3.225, 16.279], [0.625, 8.362, 23.903], [10.228, 2.881, 14.836], [5.654, 1.489, 17.674], [10.165, 1.376, 16.163], [4.629, 8.1, 15.974], [9.411, 1.313, 20.221], [9.552, 3.044, 18.346], [8.273, 6.615, 21.894], [0.3, 6.615, 22.083], [5.874, 4.865, 23.902], [4.26, 1.547, 20.134], [1.799, 5.024, 19.655], [4.437, 4.865, 22.373], [5.872, 1.365, 23.903], [3.019, 3.111, 21.89], [3.065, 1.367, 23.852], [9.543, 4.878, 20.289], [8.27, 3.119, 21.893], [4.474, 3.78, 14.962], [5.552, 10.116, 22.084], [1.796, 10.424, 17.815], [7.743, 10.24, 14.06], [6.5, 7.74, 8.457], [3.234, 9.841, 16.288], [8.955, 9.975, 15.924], [4.311, 3.236, 18.089], [9.403, 10.243, 18.114], [8.832, 6.355, 16.027], [3.939, 1.393, 16.391], [4.758, 6.03, 15.112], [4.984, 9.981, 17.939], [6.999, 1.053, 19.287], [7.85, 9.212, 11.771], [1.6, 3.341, 15.015], [4.489, 3.068, 12.89], [3.097, 10.287, 19.653], [3.814, 9.915, 12.043], [9.452, 8.308, 20.306], [7.452, 6.383, 12.567]]}, "structure_after_r2SCAN": {"cell_angstrom": [10.5, 10.5, 29.0], "elements": "O O O Si O O Si Si O O O O O O Si O O Si Si O O O Si O O Si Si Si Si O O O Si Si O O O O O O O O O Si O Si O O O O O O Si Si Si O Si O Si O Si O O Si O Si Si O O O O O O O Hf O O O Hf O O O Hf O O O O Hf Hf Hf O Hf Hf Hf O Hf Hf O Hf O Hf Hf O O O Hf Hf O O O O O Hf O O O Hf O O O Hf Hf O Hf O Hf Hf O O O O O O O O O Hf O O O O O O O O O O Dy Dy O O Dy O Dy O O Ba O Dy Dy Ba O O", "tags": "0010101110110011100001100000111101010111100011001100110001111111000011002121222112111212221121211121112122122111121222122221211111122211222212121111111111111111111", "positions_angstrom": [[1.993, 1.491, 8.69], [4.124, 2.274, 7.293], [10.434, 8.566, 14.738], [9.264, 4.665, 5.768], [2.301, 9.958, 14.068], [5.684, 2.677, 5.261], [6.231, 9.439, 8.497], [5.758, 6.524, 12.026], [8.306, 1.36, 10.822], [8.797, 4.752, 7.323], [0.328, 1.236, 10.652], [0.954, 5.556, 9.083], [2.145, 7.383, 7.753], [10.11, 0.345, 8.445], [8.573, 5.653, 11.491], [5.401, 7.881, 12.772], [3.149, 3.814, 9.523], [0.971, 0.713, 7.682], [4.201, 2.12, 5.687], [4.209, 0.537, 5.325], [8.827, 8.846, 5.778], [4.964, 5.309, 12.674], [9.545, 1.504, 9.692], [0.707, 1.694, 6.399], [6.186, 9.282, 5.757], [2.077, 8.446, 6.52], [9.853, 7.606, 6.088], [4.667, 9.713, 6.146], [7.56, 2.626, 11.722], [2.421, 7.743, 15.22], [0.204, 2.264, 12.978], [8.403, 4.055, 11.481], [0.854, 7.152, 8.717], [1.152, 2.229, 11.677], [7.365, 2.613, 7.392], [5.65, 6.586, 10.414], [4.688, 10.034, 7.734], [7.592, 2.314, 13.326], [10.046, 6.247, 11.896], [0.781, 7.88, 10.177], [3.681, 5.644, 16.185], [10.065, 7.369, 7.714], [2.804, 2.816, 5.114], [7.881, 3.848, 8.31], [6.115, 9.737, 10.042], [6.869, 1.072, 14.182], [1.689, 9.894, 7.125], [1.978, 3.761, 7.391], [0.947, 3.664, 10.907], [8.256, 6.452, 10.059], [3.549, 8.567, 5.845], [7.71, 10.076, 7.781], [2.479, 6.708, 16.479], [1.872, 4.692, 10.115], [2.926, 2.761, 8.26], [8.186, 3.61, 5.095], [1.425, 3.113, 6.006], [6.734, 4.89, 8.775], [1.46, 8.599, 14.2], [5.321, 0.978, 13.656], [6.789, 6.462, 9.281], [2.717, 1.915, 11.895], [6.035, 2.77, 11.298], [0.995, 6.927, 11.533], [9.304, 6.249, 5.352], [7.235, 2.443, 5.77], [7.643, 9.903, 6.171], [7.726, 0.898, 5.479], [9.08, 2.969, 9.105], [2.206, 5.871, 11.228], [0.268, 4.088, 5.435], [0.856, 7.983, 5.536], [8.892, 4.982, 23.527], [7.629, 8.444, 18.998], [2.348, 3.23, 23.151], [7.298, 3.226, 17.776], [8.89, 1.483, 23.522], [0.877, 10.231, 21.765], [10.263, 8.48, 22.052], [4.858, 4.94, 19.903], [7.102, 1.151, 15.816], [0.875, 3.232, 21.763], [6.352, 8.354, 17.249], [2.721, 7.476, 17.88], [5.413, 6.815, 18.22], [3.6, 10.237, 21.567], [7.614, 5.087, 19.483], [2.349, 10.23, 23.153], [2.349, 6.729, 23.146], [7.6, 6.73, 23.154], [4.486, 8.481, 19.999], [3.394, 3.255, 19.404], [5.015, 8.482, 22.049], [3.802, 6.698, 19.442], [3.643, 8.482, 23.519], [8.836, 10.118, 19.442], [8.81, 6.829, 19.524], [2.064, 3.27, 17.52], [7.596, 3.23, 23.151], [1.484, 7.906, 12.695], [6.262, 4.97, 18.06], [0.668, 4.859, 18.236], [1.2, 1.481, 23.579], [6.963, 5.998, 16.35], [3.643, 4.98, 23.517], [10.263, 1.48, 22.051], [8.591, 3.026, 19.376], [6.452, 8.484, 23.579], [6.125, 3.229, 21.761], [2.172, 1.657, 19.527], [9.624, 6.273, 17.821], [9.728, 4.693, 14.805], [0.831, 1.38, 17.955], [3.602, 6.732, 21.563], [1.117, 5.856, 16.463], [6.127, 6.732, 21.764], [5.01, 1.48, 22.051], [1.202, 4.983, 23.577], [8.059, 8.522, 16.237], [8.851, 10.231, 21.568], [7.598, 10.231, 23.151], [10.261, 4.981, 22.052], [8.893, 8.48, 23.525], [3.609, 3.462, 16.021], [1.202, 8.478, 23.578], [10.888, 3.143, 14.702], [5.982, 1.647, 17.642], [10.659, 1.585, 15.91], [5.077, 8.258, 15.723], [9.98, 1.428, 19.89], [10.046, 3.202, 18.035], [8.85, 6.731, 21.569], [0.877, 6.73, 21.757], [6.451, 4.98, 23.576], [4.832, 1.663, 19.584], [2.346, 5.098, 19.344], [5.014, 4.98, 22.047], [6.449, 1.48, 23.578], [3.596, 3.226, 21.564], [3.642, 1.482, 23.527], [10.121, 5.039, 19.971], [8.847, 3.234, 21.567], [5.122, 3.898, 14.832], [6.129, 10.232, 21.758], [2.27, 10.505, 17.441], [7.837, 10.314, 13.795], [6.54, 7.751, 8.308], [3.722, 10.059, 15.835], [9.193, 10.28, 15.643], [4.775, 3.554, 17.804], [9.869, 10.397, 17.775], [9.255, 6.569, 15.757], [4.33, 1.6, 16.303], [5.328, 6.198, 14.831], [5.365, 10.102, 17.704], [7.52, 1.154, 19.08], [8.042, 9.184, 11.663], [2.344, 3.427, 14.482], [4.512, 3.095, 12.849], [3.584, 10.347, 19.271], [3.989, 9.984, 11.835], [10.026, 8.444, 19.973], [7.417, 6.33, 12.442]]}, "notes_on_the_results": {"known_limit": "Where our DFT code holds a lanthanide's 4f shell in the core, it uses pslibrary's PAW files with an added f projector. That projector was set by agreement with VASP, so a repeat in VASP isn't wholly independent. "}, "run_times": ["melt and quench of 2 cells with the learned potential PET-MAD, 64 runs (163 atoms): 2,041 to 4,757 s each on 4 vCPUs (AMD EPYC, Intel Xeon).", "r²SCAN relaxation in our DFT code, 128 runs (163 atoms): 119 to 1,450 s each on 16 vCPUs (AMD EPYC, Intel Xeon).", "HSE06 single point in our DFT code, 4 runs (163 atoms): 458 to 1,595 s each on 16 vCPUs (AMD EPYC, Intel Xeon)."]}